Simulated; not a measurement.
{"formula": "YMn6Al6", "space_group": "Imm2", "property": "relaxed structure and formation energy", "method": {"name": "r²SCAN", "program": "dft", "known_error": "On magnetic metals in our tests, it missed measured formation enthalpies by 0.08 eV per atom and volumes by 2% on average. Its competing phases and elements may have used any of our builds. Put on one zero, their energies agreed within 0.13 meV per atom in nine of ten, but about one magnetic run in fifty ended in another state."}, "notes": ["A learned potential took the relaxation's first steps, and DFT finished it. No distortion of lower symmetry was looked for, except any that an order of spins or orbitals brings, so the crystal may be unstable against one.", "The hull is built from a list of measured and predicted phases of these elements, in the same method. Most of those were relaxed by a learned potential and then loosely by DFT, which in a few left the potential's cell as it was.", "In our tests the cohesive energies of 22 transition metals missed by 0.4 eV per atom on average, and a compound carries its elements' errors in proportion.", "The states at the Fermi level are averaged over about 0.1 eV.", "A label such as Mn1 counts that element's sites, in the structure's order.", "The formation energy is relative to hcp Y (ferromagnetic in r²SCAN, unlike the real metal; the moments lower that metal by about 40 meV per Y atom), antiferromagnetic δ-Mn (lower in r²SCAN than its usual form) and fcc Al.", "r²SCAN can give a metal moments that are too large, or that the real one lacks, and can choose the wrong order.", "r²SCAN's large moments on Mn made several metals' volumes over 5% too large in our tests."], "values": {"formation_energy_eV_per_atom": -0.312, "energy_above_hull_meV_per_atom": 33, "cohesive_energy_eV_per_atom": 3.78, "band_gap_eV": 0.0, "states_at_fermi_level_per_eV_per_atom": 0.48, "unenhanced_sommerfeld_coefficient_mJ_per_K2_per_mol_of_atoms": 1.14, "density_g_per_cm3": 4.75, "volume_Å3_per_atom": 15.61, "magnetic_order": "antiferromagnetic", "kind_of_order_is_decided_in_this_method": true, "net_moment_μB_per_formula_unit": 0.0, "dimensions_of_bonding": 3, "is_polar": true, "nearest_neighbours_Å": {"Mn–Mn": 2.51, "Mn–Al": 2.59, "Y–Al": 3.01}, "neighbours": {"Y": "8 Al at 3.01 to 3.16 Å and 12 Mn at 3.26 to 3.40 Å", "Mn1": "4 Mn (2 at 2.51 and 2 at 2.68 Å), 6 Al at 2.65 to 2.83 Å and 2 Y at 3.26 and 3.34 Å [distorted icosahedron]", "Mn2": "4 Mn (1 at 2.51, 2 at 2.57 and 1 at 2.68 Å), 6 Al at 2.59 to 2.78 Å and 2 Y at 3.39 and 3.40 Å [icosahedron]", "Al1": "6 Mn at 2.65 to 2.83 Å, 5 Al (1 at 2.74, 2 at 2.98 and 2 at 3.08 Å) and 1 Y at 3.01 Å", "Al2": "6 Mn (4 at 2.59 and 2 at 2.71 Å), 4 Al (1 at 2.86, 1 at 3.01 and 2 at 3.08 Å) and 2 Y at 3.07 and 3.15 Å", "Al3": "6 Mn (4 at 2.68 and 2 at 2.72 Å), 5 Al at 2.69 to 3.01 Å and 1 Y at 3.16 Å"}, "lowest_mixture_of_other_formulas": [{"formula": "MnAl", "space_group": "P4/mmm", "share_of_atoms": 0.615, "formation_energy_eV_per_atom": -0.324, "structure_is_from": "the Materials Project"}, {"formula": "Y2MnAl3", "space_group": "R-3m", "share_of_atoms": 0.231, "formation_energy_eV_per_atom": -0.507, "structure_is_from": "Alexandria"}, {"formula": "Mn3Al", "space_group": "I4/mmm", "share_of_atoms": 0.154, "formation_energy_eV_per_atom": -0.186, "structure_is_from": "our own calculations"}], "energy_above_that_mixture_meV_per_atom": 33}, "structure": {"cell": {"a": 8.761, "b": 9.01, "c": 5.141}, "sites": [["Y", "2a", 0, 0, 0], ["Mn", "4c", 0.2366, 0, 0.4898], ["Mn", "8e", 0.249, 0.2547, 0.76], ["Al", "4c", 0.3437, 0, 0.9714], ["Al", "4d", 0, 0.1941, 0.5103], ["Al", "4d", 0, 0.3509, 0.027]], "relaxed_in": "r²SCAN", "before_relaxation": {"source": "a calculated one from the Materials Project", "space_group": "Immm", "cell": {"a": 4.943, "b": 8.63, "c": 8.773}, "sites": [["Y", "2a", 0, 0, 0], ["Mn", "4h", 0, 0.2621, 0.5], ["Mn", "8k", 0.25, 0.25, 0.25], ["Al", "4g", 0, 0.3381, 0], ["Al", "4i", 0, 0, 0.3465], ["Al", "4j", 0.5, 0, 0.1969]]}}, "notes_on_the_results": {"notes": ["The crystal's relaxation began in space group Immm with 13 atoms in the primitive cell, and didn't keep that symmetry.", "No other structure of this formula was found to lie lower."]}, "run_times": {"relaxation_and_ground_state": ["The learned potential PET-OMat, first guess at the structure, which DFT may not use (13 atoms): 10 s on 4 vCPUs (Intel Xeon).", "r²SCAN single point, 6 runs (spin-polarised): from 5 s (13 atoms, 45 k-points) to 65 s (13 atoms, 256 k-points, light settings) on 4 vCPUs, summing to 3.8 min.", "r²SCAN single point, 14 runs (spin-polarised): from 8 s (13 atoms, 256 k-points, light settings) to 40 s (26 atoms, 224 k-points) on 16 vCPUs, summing to 4.4 min.", "r²SCAN single point (13 atoms, 256 k-points, spin-polarised, light settings): 3 s on one H100 GPU.", "r²SCAN relaxation (13 atoms, 256 k-points, spin-polarised, 9 steps): 66 s on 4 vCPUs (Intel Xeon 6975P-C).", "r²SCAN relaxation, 2 runs (spin-polarised, 6 steps): 11 s (13 atoms, 180 k-points) and 57 s (26 atoms, 90 k-points) on 16 vCPUs.", "r²SCAN single point with band energies (26 atoms, 224 k-points, bands at 135 k-points, spin-polarised): 71 s on 16 vCPUs (AMD EPYC).", "Together these used 2.1 vCPU-hours and 3 s of an H100."]}}